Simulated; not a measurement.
{"formula": "YFeO3", "space_group": "Pnma", "property": "relaxed structure and ground state", "method": {"name": "revPBE", "program": "dft", "in_general": "The crystal is relaxed with density functional theory in a plane-wave PAW code, using revPBE, a GGA functional, with spin. DFT starts from a learned potential's guess (PET-MAD or PET-OMat) where that lies near the starting structure, and from the starting structure too where the guess goes far. A few collinear magnetic orders are tried wherever a moment survives, and the relaxation keeps the starting symmetry unless such an order lowers it. All this is at 0 K, for perfectly ordered crystals, without zero-point energy, spin–orbit coupling, a Hubbard U or long-range dispersion forces."}, "structure": {"cell": {"a": 5.678, "b": 7.721, "c": 5.324}, "sites": [["Y", "4c", 0.0715, 0.25, 0.4794], ["Fe", "4a", 0, 0, 0], ["O", "4c", 0.4575, 0.25, 0.6159], ["O", "8d", 0.1939, 0.5596, 0.6941]], "relaxed_in": "revPBE", "starting_structure": "a measured one from the Crystallography Open Database", "before_relaxation": {"space_group": "Pnma", "cell": {"a": 5.588, "b": 7.595, "c": 5.274}, "sites": [["Y", "4c", 0.0685, 0.25, 0.4821], ["Fe", "4a", 0, 0, 0], ["O", "4c", 0.4603, 0.25, 0.6104], ["O", "8d", 0.1954, 0.5567, 0.6922]]}}, "values": {"volume_Å3_per_atom": 11.67, "density_g_per_cm3": 5.49, "formation_energy_eV_per_atom": -2.279, "band_gap_eV": 0.72, "least_direct_gap_eV": 0.72, "magnetic_order": "antiferromagnetic", "net_spin_moment_μB_per_formula_unit": 0.0, "largest_atomic_spin_moment_μB": 3.59}, "measured": ["Measured at an unlisted temperature: a = 5.588 Å, b = 7.595 Å and c = 5.274 Å (Acta Crystallographica B, 1995; COD 2101386). The relaxed volume is 4.3% larger. In the measured cell, the relaxed fractional coordinates put every atom within 0.04 Å of its measured place."], "notes_on_the_results": {"notes": ["Relaxed YFeO₃: space group Pnma, 20 atoms in the primitive cell, 11.67 Å³ per atom, 5.49 g/cm³", "Neighbours: Y has 8 O at 2.25 to 2.74 Å [1 more O at 3.23 Å]. Fe has 6 O (2 at 2.02, 2 at 2.04 and 2 at 2.07 Å) [FeO₆ octahedron]. O1 has 2 Fe at 2.04 Å (142° apart) and 2 Y at 2.25 and 2.31 Å. O2 has 2 Fe at 2.02 and 2.07 Å (144° apart) and 3 Y (1 at 2.30, 1 at 2.50 and 1 at 2.74 Å). The shortest Y–Fe distance is 3.11 Å, Y–Y 3.75 Å and Fe–Fe 3.86 Å.", "Formation energy: −2.279 eV per atom, from hcp Y (space group P6_3/mmc), ferromagnetic bcc Fe (space group Im-3m) and O₂ molecules.", "Magnetism: antiferromagnetic, with no net moment. Spins are opposed in all of the Fe–Fe pairs at 3.86 Å and in all at 3.89 Å. The spins form alternating (110) layers, 2.3 Å apart. The pairs that O bridges at over 140° are Fe–O–Fe at 3.86 Å (142°) and 3.89 Å (144°), all opposed. The moments within atomic spheres, whose radii are about 0.4 of each atom's shortest bond and so grow with it, are Fe ±3.59 μB.", "This is the lowest state found from 30 collinear starts. On one structure close to the final one, rougher runs with fewer k-points give the states these energies in meV per Fe, by the share of Fe–Fe pairs that are opposed: this order (all at 3.86 Å and all at 3.89 Å), −276; none at 3.86 Å and all at 3.89 Å, −188; half at 3.86 Å and half at 3.89 Å, −130; none at 3.86 Å and half at 3.89 Å, −92; parallel, 0. With each relaxed and with the full k-points, this state lies 236 meV per Fe below parallel spins. The list leaves out further states, from −80 up. In the list, the states at −92 and 0 are metals.", "Band gap (revPBE): 0.72 eV, direct, at the zone-boundary point k = (0, 0.5, 0.5). Here k is in the reciprocal axes of the conventional cell."]}, "run_times": {"this_calculation": ["revPBE single point, 20 runs (20 atoms): from 6 s (90 k-points, light settings) to 31 s (96 k-points, spin-polarised, light settings) on 4 vCPUs, summing to 6.1 min.", "revPBE single point, 19 runs (spin-polarised): from 11 s (20 atoms, 90 k-points, light settings) to 33 s (40 atoms, 45 k-points, light settings) on 16 vCPUs, summing to 5.8 min.", "revPBE relaxation, 5 runs (20 atoms, spin-polarised): from 97 s (420 k-points, 5 steps) to 6.1 min (180 k-points, 15 steps) on 16 vCPUs, summing to 17 min.", "revPBE single point with band energies, 2 runs (20 atoms, 180 k-points, spin-polarised): 31 s (bands at 165 k-points) and 34 s (bands at 39 k-points) on 16 vCPUs.", "Together these used 6.8 vCPU-hours."]}}